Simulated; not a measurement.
{"formula": "NaCuPuCl6", "space_group": "P-31c", "property": "magnetic ground state among collinear orders", "method": {"name": "r²SCAN+U+rVV10 (U = 3 eV on Cu)", "program": "dft", "known_error": "It can choose the wrong order, or give one to a crystal that really has none, and on three antiferromagnets of divalent Cu in our tests, r²SCAN with a U made the strongest coupling 1.3 to 1.9 times the measured one."}, "notes": ["The moments are spins alone, and a site's is that within a sphere whose radius is about 0.4 of its atom's shortest bond.", "The values with spin–orbit coupling rest on a further run, with no atom moved and the spins started along c. All the others leave it out. A small change in an actinide's spin doesn't show that the coupling matters little.", "A partly filled 5f shell has several states in r²SCAN, and a calculation can end in one that is up to 0.1 eV per atom above the lowest, with another gap and another ranking of the magnetic orders.", "The moments on plutonium are the spins alone, without the orbital moment, which opposes the spin and is usually as large or larger. The real moments on plutonium, and their order, may be quite different, or they may vanish.", "r²SCAN puts the filled 5f levels of plutonium too high and the empty ones too low, so the real gap may be much wider than r²SCAN's, as it was by 1.5 to 2 eV in our tests of three dioxides."], "caution": "Some of these results are doubtful; see the notes after them.", "structure": {"cell": {"a": 6.469, "c": 12.257}, "sites": [["Na", "2b", 0, 0, 0], ["Cu", "2c", "1/3", "2/3", 0.25], ["Pu", "2d", "2/3", "1/3", 0.25], ["Cl", "12i", 0.011, 0.3548, 0.1299]], "relaxed_in": "r²SCAN+U+rVV10 (U = 3 eV on Cu)", "starting_structure": "a calculated one from the Alexandria database"}, "values": {"magnetic_order": "ferromagnetic", "kind_of_order_is_decided_in_this_method": false, "net_moment_μB_per_formula_unit": 4.0, "magnetisation_T": 0.21, "site_moments_μB": {"Cu": -0.09, "Pu": 3.96}, "with_spin_orbit": {"sizes_of_spin_moments_μB": {"Pu": 3.74}, "net_spin_moment_μB_per_formula_unit": 3.86}, "without_it_on_the_same_k_points": {"sizes_of_spin_moments_μB": {"Pu": 3.96}, "net_spin_moment_μB_per_formula_unit": 4.0}, "list_of_orders_from_another_structure_or_filling": [{"order": "spins opposed in 2/3 of the Pu–Pu pairs at 6.55 Å and half at 7.08 Å", "energy_meV_per_magnetic_atom": -50}, {"order": "spins opposed in 2/3 of the Pu–Pu pairs at 6.55 Å and 1/3 at 7.08 Å", "energy_meV_per_magnetic_atom": -49}, {"order": "spins opposed in 2/3 of the Pu–Pu pairs at 6.55 Å and 2/3 at 7.08 Å", "energy_meV_per_magnetic_atom": -48}, {"order": "parallel spins", "energy_meV_per_magnetic_atom": 0}]}, "ground_state": {"method": "r²SCAN+U+rVV10", "program": "dft", "energy_above_hull_meV_per_atom": 43}, "notes_on_the_results": {"notes": ["By their coarse meshes of k-points, the list's energies can be several meV off.", "The magnetic order is undecided, since the lowest states are too close to rank with confidence. One of them has opposed spins and no net moment, and the values are for another.", "This is the lowest state found from six collinear starts. The list's distances and energies, per Pu, are from rougher runs with fewer k-points, on the structure to which parallel spins first relaxed. With the two compared states relaxed and with the full k-points, the best other state (spins opposed in none of the pairs at 6.55 Å and all at 7.08 Å) lies 0.7 meV per Pu higher. The list leaves out further states, from +0.3 up.", "Parallel spins gain 97 meV per Pu by a distortion that changes the crystal's symmetry, to which an opposed order led, and the comparison allows for that. Much of that gain may come from another filling of the f orbitals, and not from the atoms' moves.", "A distortion to a lower symmetry strains the crystal by up to 1.2% and shifts atoms by up to 0.03 Å, which is averaged out in the structure that is given.", "The list is from before parallel spins gained 97 meV per Pu, so its differences hold much of that gain, and aren't couplings of the spins."]}}